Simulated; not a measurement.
{"property": "capture of carriers at a defect's level", "host": "bixbyite Y₂O₃", "formula": "Y2O3", "space_group": "Ia-3", "defect": "Cl on a site of O", "symbol": "Cl_O", "level": "(+1/0)", "series": ["Capture at the levels of Cl_O in bixbyite Y₂O₃", "Capture at the (+1/0) level of Cl_O in bixbyite Y₂O₃, alone and with a neighbouring defect", "Capture at the (+1/0) level of defects on a site of O in bixbyite Y₂O₃", "Capture at the (+1/0) level of Cl on an anion's site, in several hosts"], "method": "Every value is calculated by DFT, and not measured, in our plane-wave PAW DFT code. Each is under its method's name: the screened hybrid HSE06; DD-r²SCAN, which is r²SCAN with a share of 1/ε∞ = 0.267 of unscreened exact exchange; the middle-range hybrid HISS; or plain r²SCAN, whose gap is too narrow. The cell has 160 sites, on r²SCAN's lattice, with one mean-value k-point and smooth cutoffs centred on 510 eV (HSE06 and HISS) and 540 eV (DD-r²SCAN and r²SCAN). Each charge's start came from a search of many sites, shapes and spins in r²SCAN and HSE06, on an earlier build. HSE06 relaxed those starts. To find two states that a downhill path joins, one charge's structure is then given the other charge and relaxed. Each method relaxed both states at those spins, and followed each along the line through the minima, with closed shells kept unpolarised. Lower electronic states were searched for at both minima's structures, and not at the other points. The points take a looser SCF tolerance than the default, which moved a test's energy by under 0.2 meV. Where the carrier leaves its orbital on the defect, the difference of the two curves is extended as a straight line. Levels have Kumagai and Oba's correction (Phys. Rev. B 89, 195205), and count from that method's own band edges. The ions beyond the cell are added, as a second vibration that a point charge displaces, to the relaxation energies, Huang–Rhys factors, light, barriers and cross-sections. Cross-sections follow Alkauskas, Yan and Van de Walle (Phys. Rev. B 90, 075202), on each method's anharmonic curves. All take HSE06's electron–phonon coupling with the bands within 26 meV of the edge, uncorrected for the cell's charge, and a point charge's Sommerfeld factor at HSE06's harmonic mean mass. That analysis is by our own code. There is no spin–orbit coupling, dispersion term, vibrational entropy or narrowing of the gap by vibrations.", "lab_check": {"result": "This kind missed most of the marks that were set before it was compared with measurements. Only its levels passed. The figures are HSE06's, mostly for Si, Ge and GaN, and no gate oxide or silicon nitride was checked.", "levels": "Passed in HSE06 and DD-r²SCAN, and missed in the other two. 55 of 57 were found, and missed by 0.13 eV on average (10% of the gap), and by up to 0.67. DD-r²SCAN's missed by 0.13, HISS's by 0.18 and r²SCAN's by 0.28. Differences within a host missed by 0.14 eV, which is 90% of their mean size, though those over 0.2 eV had the right sign in 93% of pairs. The only three in oxides (Ga₂O₃ and ZnO) were all about 0.4 eV too shallow (34 to 71% of their depth). HSE06's gaps of GaN and AlN are 8% too narrow, and the other hybrids' 5 to 16% too wide. Oxides' gaps may be further off.", "relaxation_energies": "Missed. 20 were too large by 0.17 eV on average (53% of the measured mean), as an offset and not a factor, and the other hybrids' were larger still. In GaN about 0.07 eV of that comes from how the measured ones are defined. Changes within a host were good to 28%, and those over 0.1 eV had the right sign in 96% of pairs. Ten phonon energies were 37% too low, largely as they leave out the ions beyond the cell.", "light": "Missed. All 16 energies were too low, by 0.45 eV on average (17%; DD-r²SCAN's missed by 12% and HISS's by 11%) and by up to 1.3 in ZnO, though changes over 0.2 eV within a host all had the right sign. Ten widths in GaN were within 11% on average, but their order was unreliable.", "cross_sections": "Missed badly. 30 of 44 got a value. The 16 that release under three times their relaxation energy were off by a median factor of 10, and by up to 10⁵. The other 14 were off by a median factor of about 6,000, and by up to 10¹⁰ or more, nearly all too low, as were all 7 at attractive centres.", "barriers": "Missed. The cross-sections' own had a value for only 11, which missed by 0.02 eV on average, or as much as their size. Of the 16 classical barriers on the curves, 8 were under 0.1 eV, and the rest were 0.12 to 2.3 eV. So a high barrier or a small cross-section here doesn't show that the real capture is slow."}, "known_error": "A random sample, of 69 levels of 25 defects, was repeated in HSE06 in a cell about twice as large, at one k-point. In gaps over 2 eV the levels moved by 0.3% of the gap on average, the relaxation energies by 1.5% of their mean and the barriers by 5% of theirs. In narrower gaps those were 1.3%, 7% and 27%, the last mostly in a few cases. Cross-sections typically moved under twofold, but at worst by over 10⁵ (in Ge). By the later, fuller set of those repeats, about one in nine distances between the minima, and one in seven Huang–Rhys factors, moved by 10% or more. Searching 26 crossings in all coordinates changed their barriers by about 20% of their mean, and lowered 5 by over 0.1 eV. In a small cell, VASP's HSE06 repeated 172 sums of the two relaxation energies to 0.3% of their mean in the wider gaps, and to 0.5% in the narrower. In one more it ended in another electronic state, and was 55% higher. A barrier that rests on an extended curve is rough. Searching 61 defects again, with three times the random moves, found a lower state at 7 of their 183 stable charges (4%).", "definitions": "Q is the mass-weighted distance along the straight line from the higher charge's minimum (x = 0) to the lower's (x = 1). A charge's relaxation energy is its energy at the other's structure above its own minimum. Its phonon energy is from the cell's curvature along Q about that minimum, and its Huang–Rhys factor counts the phonons in its relaxation. A barrier on the curves is the least classical energy at which the two states meet, with the carrier at its band's edge. Tunnelling or a crossing off the line can make a real activation energy far lower, and a repulsive centre's field adds to it. Marcus's is (released − λ)²/4λ, for the mean relaxation energy λ, where the two are within twofold. A capture is inverted if it releases more than the final charge's relaxation energy. Light's energies are vertical ones, between the level and that band's edge. They're given where they lie in the gap and both charges keep the carrier on the defect, and don't show that it glows. A width is at half height, for a Gaussian. It takes one vibration along the line for all those in the cell, and so is narrower than they would give wherever soft and stiff ones both take part. A cross-section is for direct capture by many phonons alone, into one final structure, and is the coefficient over √(3kT/m), with the density-of-states mass. It leaves out capture through excited or hydrogen-like states, other vibrations, Auger capture and light, so a real one can be far larger. The carrier is taken to be in its band, though many oxides trap holes by themselves. A host's atom between the sites, with an empty site beside it, has sometimes just swung aside by about 1 Å, with its bonds whole. A small v is a vacancy.", "notes_with_values_in_HSE06_unless_they_name_another_method": ["In this host HSE06 traps a hole with no defect, about 0.13 eV from its band's edge. So a defect binds one only by as much as its level is deeper than that."], "band_gap_eV": {"HSE06": 5.66, "DD-r²SCAN": 6.82, "HISS": 6.42, "r²SCAN": 4.67}, "level_above_valence_band_eV": {"HSE06": 4.88, "DD-r²SCAN": 5.61, "HISS": 5.57, "r²SCAN": 4.1}, "distance_between_the_minima_u½Å": {"HSE06": 2.77, "DD-r²SCAN": 2.78, "HISS": 2.78, "r²SCAN": 2.75}, "longest_move_of_an_atom_Å": {"HSE06": 0.14, "DD-r²SCAN": 0.14, "HISS": 0.14, "r²SCAN": 0.14}, "part_of_each_relaxation_energy_from_ions_beyond_the_cell_eV": 0.29, "states": [{"charge": 1, "net_spin_μB": 0, "structure_in_HSE06": "One Cl lies 0.34 Å from a 4-fold site of O, with 4 Y at 2.52 to 2.76 Å and 6 O at 2.87 to 3.25 Å.", "relaxation_energy_eV": {"HSE06": 1.31, "DD-r²SCAN": 1.36, "HISS": 1.39, "r²SCAN": 1.24}, "phonon_energy_meV": {"HSE06": 33, "DD-r²SCAN": 34, "HISS": 34, "r²SCAN": 32}, "Huang_Rhys_factor": {"HSE06": 35.0, "DD-r²SCAN": 36.0, "HISS": 36.0, "r²SCAN": 33.0}}, {"charge": 0, "net_spin_μB": 1, "structure_in_HSE06": "One Cl lies 0.34 Å from a 4-fold site of O, with 4 Y at 2.53 to 2.75 Å and 6 O at 2.89 to 3.18 Å.", "relaxation_is_a_rough_one_from_an_extended_curve_in": "HSE06, DD-r²SCAN, HISS and r²SCAN", "relaxation_energy_eV": {"HSE06": 1.19, "DD-r²SCAN": 1.32, "HISS": 1.3, "r²SCAN": 1.06}, "phonon_energy_meV": {"HSE06": 34, "DD-r²SCAN": 35, "HISS": 35, "r²SCAN": 33}, "Huang_Rhys_factor": {"HSE06": 31.0, "DD-r²SCAN": 33.0, "HISS": 33.0, "r²SCAN": 27.0}}], "electron_capture": {"reaction": "Cl_O(+1) + e⁻ → Cl_O(0)", "centre": "attractive", "energy_released_eV": {"HSE06": 0.77, "DD-r²SCAN": 1.21, "HISS": 0.85, "r²SCAN": 0.58}, "barrier_rests_on_an_extended_curve_in": "HSE06, DD-r²SCAN, HISS and r²SCAN", "barrier_on_the_curves_eV": {"HSE06": 0.04, "DD-r²SCAN": 0.0, "HISS": 0.04, "r²SCAN": 0.07}, "Marcus's_barrier_eV": {"HSE06": 0.05, "DD-r²SCAN": 0.0, "HISS": 0.05, "r²SCAN": 0.07}, "absorbed_light_that_frees_the_carrier_eV": {"HSE06": 2.08, "DD-r²SCAN": 2.57, "HISS": 2.23, "r²SCAN": 1.82}, "doubts_on_the_cross_section": "A value over 8.2e-14 cm² passes what s-wave scattering allows at 300 K, so it only shows that the capture is very fast.", "direct_multiphonon_cross_section_at_300_K_cm²": {"HSE06": 2e-13, "DD-r²SCAN": 8.7e-13, "HISS": 1.9e-13, "r²SCAN": 8.6e-14}, "its_range_among_the_hybrids_in_decades": 0.7, "in_HSE06": {"coupling_eV_per_u½Å": 0.083, "coupling_taken_at": "Cl_O(0)", "Sommerfeld_factor_at_300_K": 9.2, "coefficient_at_300_K_cm³_per_s": 3.3e-06, "cross_section_cm²": {"150 K": 3e-13, "450 K": 1.6e-13}, "its_activation_energy_near_300_K_eV": -0.01}}, "hole_capture": {"reaction": "Cl_O(0) + h⁺ → Cl_O(+1)", "centre": "neutral", "energy_released_eV": {"HSE06": 4.88, "DD-r²SCAN": 5.61, "HISS": 5.57, "r²SCAN": 4.1}, "barrier_on_the_curves_eV": {"HSE06": "over 2.5", "DD-r²SCAN": "over 2.5", "HISS": "over 2.5"}, "Marcus's_barrier_eV": {"HSE06": "over 2.5", "DD-r²SCAN": "over 2.5", "HISS": "over 2.5", "r²SCAN": 1.88}, "emitted_light_eV": {"HSE06": 3.58, "DD-r²SCAN": 4.24, "HISS": 4.19, "r²SCAN": 2.85}, "its_width_at_0_K_eV": {"HSE06": 0.55, "DD-r²SCAN": 0.57, "HISS": 0.57, "r²SCAN": 0.54}, "doubts_on_the_cross_section": "In HSE06 the capture releases over three times its relaxation energy, where one vibration gives far too little, and other routes usually take over.", "direct_multiphonon_cross_section_at_300_K_cm²": {"HSE06": "under 1e-24", "DD-r²SCAN": "under 1e-24", "HISS": "under 1e-24", "r²SCAN": "under 1e-24"}, "in_HSE06": {"coupling_eV_per_u½Å": 0.011, "coupling_taken_at": "Cl_O(0)", "Sommerfeld_factor_at_300_K": 1.0}}, "agreement_between_methods": {"the_level_lies": {"in the gap's upper half": "HSE06, DD-r²SCAN, HISS and r²SCAN"}, "the_lower_barrier_on_the_curves_is": {"the electron's": "HSE06, DD-r²SCAN, HISS and r²SCAN"}, "the_electron's_capture_is": {"not inverted": "HSE06, DD-r²SCAN, HISS and r²SCAN"}, "the_hole's_capture_is": {"inverted": "HSE06, DD-r²SCAN, HISS and r²SCAN"}, "range_of_λ_among_the_hybrids_as_percent_of_its_mean": 7}, "atoms_in_HSE06": {"orbital_that_takes_the_carrier": "By Löwdin's projections at x = 0.5 and one k-point, which can make like atoms differ, it has 30% on Y2 (mostly d), 16% on Y9 (mostly d), 15% on Y8 (mostly d) and 13% on Y7 (mostly d), and 7% on the half of the atoms that is furthest from the defect.", "bonds_and_near_distances_that_change_most_Å_from_+1_to_0": ["Y2–Y9 3.74 → 3.54", "Y2–O3 2.328 → 2.436", "Y9–O7 2.261 → 2.367", "Y7–O8 2.256 → 2.344", "Y5–O4 2.320 → 2.239", "O6–Y10 2.286 → 2.209", "Y6–O5 2.286 → 2.215"], "columns": "atom | place at x = 0, in Å from the defect's middle | move to x = 1, in Å | moments at x = 0 and 1, in μB | Bader charges likewise", "nearest_atoms": ["Cl1 | 0.00 0.00 0.00 | 0.06 0.04 -0.01 | 0.00 0.01 | -0.78 -0.79", "Y1 | -1.00 1.07 2.05 | -0.01 -0.02 -0.01 | 0.00 0.00 | 2.18 2.18", "Y2 | 2.04 0.65 -1.46 | 0.06 0.08 -0.09 | 0.00 0.27 | 2.20 1.80", "Y3 | -0.88 -1.97 -1.46 | 0.01 0.02 0.02 | 0.00 0.00 | 2.21 2.21", "Y4 | 1.50 -1.80 1.46 | 0.01 0.01 -0.01 | 0.00 0.00 | 2.22 2.22", "O1 | -1.93 2.10 0.25 | -0.02 -0.01 0.00 | 0.00 0.00 | -1.48 -1.48", "O2 | 0.58 -0.72 -2.76 | 0.00 0.00 -0.02 | 0.00 0.00 | -1.49 -1.49", "O3 | 3.02 -0.68 0.18 | 0.03 -0.01 0.01 | 0.00 0.00 | -1.49 -1.49", "O4 | 0.67 2.18 -2.32 | -0.12 0.00 0.04 | 0.00 0.03 | -1.48 -1.49", "Y5 | -0.84 3.54 -1.21 | -0.02 0.01 0.00 | 0.00 0.01 | 2.25 2.25", "O5 | 3.51 -0.30 -2.69 | 0.05 -0.11 -0.01 | 0.00 0.03 | -1.47 -1.49", "Y6 | 4.47 -1.79 -1.24 | -0.01 -0.01 0.01 | 0.00 0.01 | 2.24 2.24", "Y7 | 1.44 3.58 -3.91 | 0.05 -0.08 0.06 | 0.00 0.15 | 2.23 2.18", "Y8 | 4.46 3.59 -1.24 | -0.07 -0.07 -0.07 | 0.00 0.14 | 2.24 2.18", "Y9 | 4.47 0.92 -4.29 | -0.08 0.07 0.06 | 0.00 0.17 | 2.23 2.16", "O6 | 3.05 2.51 -5.05 | -0.01 0.06 -0.12 | 0.00 0.03 | -1.49 -1.50", "O7 | 5.83 -0.71 -5.06 | -0.01 0.00 0.01 | 0.00 0.00 | -1.48 -1.49", "O8 | 0.62 4.95 -5.50 | 0.01 -0.01 0.01 | 0.00 0.00 | -1.49 -1.49", "Y10 | 4.43 3.57 -6.54 | 0.01 0.00 -0.02 | 0.00 0.01 | 2.25 2.24"]}, "curves_in_HSE06": {"columns": "x | Q in u½Å | the cell's energy in eV above its own minimum, of Cl_O(+1) | of Cl_O(0). Brackets mark a point that the curve leaves out, as one charge's electrons are changing their state there or before it, and a dash one that wasn't obtained.", "points": ["-1.61 | -4.46 | 2.601 | –", "-1.18 | -3.27 | 1.400 | –", "-0.77 | -2.14 | 0.599 | (1.407)", "-0.37 | -1.03 | 0.139 | (0.966)", "0.00 | 0.00 | 0.000 | (0.796)", "0.25 | 0.69 | 0.063 | 0.530", "0.50 | 1.38 | 0.252 | 0.249", "0.75 | 2.07 | 0.569 | 0.064", "1.00 | 2.77 | 1.012 | 0.000", "1.37 | 3.80 | 1.910 | 0.148", "1.74 | 4.83 | 3.096 | 0.607", "2.12 | 5.88 | 4.595 | 1.405", "2.52 | 6.97 | 6.462 | 2.604"]}, "host_crystal": {"primitive_cell_Å": ["5.3045 5.3045 5.3045", "5.3045 -5.3045 -5.3045", "-5.3045 5.3045 -5.3045"], "supercell_matrix": [[-1, 1, 0], [0, -1, 1], [1, 2, 1]], "nearest_image_Å": 15, "means_over_directions_in_r²SCAN": {"optical_permittivity": 3.75, "static_permittivity": 12.8, "mean_longitudinal_optical_phonon_meV": 74}, "masses_of_one_band_and_valley_in_HSE06": {"electron": {"density_of_states": 0.52, "harmonic_mean": 0.52}, "hole": {"density_of_states": 2.9, "harmonic_mean": 2.5}}}, "run_times": ["HSE06 relaxation and search for lower electronic states in our DFT code, 3 runs (160 atoms): 27 to 29 s each on one H100.", "HSE06 in our DFT code: both charges' relaxations, the points of both curves, and the searches for lower electronic states (160 atoms): 203 s on one H100.", "HSE06 relaxation of the perfect supercell, and band edges in the primitive cell, in our DFT code (160 atoms): 20 s on one H200.", "HSE06 electron–phonon couplings with the band edges in our DFT code (160 atoms): 205 s on one H100.", "DD-r²SCAN in our DFT code: both charges' relaxations, the points of both curves, and the searches for lower electronic states (160 atoms): 314 s on one H100.", "DD-r²SCAN relaxation of the perfect supercell, and band edges in the primitive cell, in our DFT code (160 atoms): 20 s on one H200.", "HISS in our DFT code: both charges' relaxations, the points of both curves, and the searches for lower electronic states (160 atoms): 260 s on one H100.", "HISS relaxation of the perfect supercell, and band edges in the primitive cell, in our DFT code (160 atoms): 37 s on one H200.", "r²SCAN in our DFT code: both charges' relaxations, the points of both curves, and the searches for lower electronic states (160 atoms): 1,405 s on 32 vCPUs (AMD EPYC 9755).", "r²SCAN relaxation of the perfect supercell, and band edges in the primitive cell, in our DFT code (160 atoms): 18 s on 32 vCPUs (AMD EPYC)."]}